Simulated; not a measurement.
{"formula": "V2FePt", "space_group": "P4/mmm", "property": "electric field gradients and quadrupole couplings", "method": {"name": "r²SCAN", "program": "dft", "known_error": "These runs use the DFT code's usual PAW data, as the ground state did."}, "notes": ["The gradients are for atoms at rest. Vzz is the tensor's principal value of largest size. A coupling is the size of eQVzz/h, for the isotope's tabulated quadrupole moment Q (Stone, IAEA, INDC(NDS)-0833, 2021).", "Spin–orbit coupling is left out, which can move the gradients at and beside Pt. In our tests it moved some heavy elements' by next to nothing, and Bi's in Bi₂Se₃ by over half.", "We haven't compared a gradient at Pt with measurement, so the known error doesn't cover it.", "The gradients are those of the magnetic state, whose order, uneven filling of the orbitals or slight distortion can give a site a gradient or an asymmetry that the structure's symmetry forbids. Where it makes a site's atoms differ, the largest is given. An NQR line leaves out the hyperfine field of that order, which would split it.", "The remaining notes are on the crystal's structure and ground state.", "r²SCAN puts the magnetic metals Cr, Fe and Co too low in energy beside many of their compounds, so one that has been made can seem unstable, most of all where that element is among its competing phases.", "r²SCAN can give a metal moments that are too large, or that the real one lacks, and can choose the wrong order."], "caution": "Some of these results are doubtful; see the notes after them.", "values": {"sites": {"V": {"Vzz_1e21_V_per_m2": -1.13, "asymmetry": 0.09, "isotope": "51V", "quadrupole_coupling_size_MHz": 1.42, "highest_NQR_line_MHz": 0.305}, "Fe": {"Vzz_1e21_V_per_m2": -4.26, "asymmetry": 0.0}, "Pt": {"Vzz_1e21_V_per_m2": -6.14, "asymmetry": 0.0, "Vzz_axis": "along c"}}}, "structure": {"cell": {"a": 3.814, "c": 3.763}, "sites": [["V", "2e", 0, 0.5, 0.5], ["Fe", "1a", 0, 0, 0], ["Pt", "1c", 0.5, 0.5, 0]], "relaxed_in": "r²SCAN", "starting_structure": "a calculated one from the Alexandria database"}, "ground_state": {"method": "r²SCAN", "program": "dft", "energy_above_hull_meV_per_atom": 141, "magnetic_order": "ferrimagnetic"}, "notes_on_the_results": {"notes": ["By Löwdin's projections in the DFT code, Pt's d orbitals hold 8.92 electrons, and dxy + dx²−y² − (dxz + dyz)/2 − dz² is +0.01, with z along the axis of Vzz. These counts move charge from anions to cations, so they compare only between sites with like neighbours, and to about 0.03 electron. A positive imbalance makes Vzz more positive, but uneven p orbitals, which aren't counted, often outweigh it.", "The gradient at Pt is what is left of large parts that cancel.", "At V and Fe, a coarser mesh of k-points may change the gradient by up to a quarter, or by 0.04 × 10²¹ V/m² where it is small."]}, "run_times": {"this_property": ["r²SCAN single point with electric field gradients (4 atoms, 18,000 k-points, spin-polarised): 1.9 min on 16 vCPUs (Intel Xeon).", "r²SCAN single point with electric field gradients on a coarser k-mesh as a check (4 atoms, 6,750 k-points, spin-polarised): 3.1 min on 4 vCPUs (Intel Xeon).", "r²SCAN single point (4 atoms, 3,920 k-points, spin-polarised): 95 s on 4 vCPUs (Intel Xeon).", "Together these used 50 vCPU-minutes."]}}